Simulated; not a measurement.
{"formula": "CaYIn4O8", "space_group": "R3m", "property": "electric field gradients and quadrupole couplings", "method": {"name": "r²SCAN", "program": "dft", "known_error": "In our tests on 74 crystals, 83 quadrupole couplings of various elements lay typically 10% from the measured ones, and within 25% four times in five, though small ones can be far off."}, "notes": ["The gradients are for atoms at rest. Vzz is the tensor's principal value of largest size. A coupling is the size of eQVzz/h, for the isotope's tabulated quadrupole moment Q (Stone, IAEA, INDC(NDS)-0833, 2021). A site's number counts its element's sites in the structure's order.", "Spin–orbit coupling is left out, which can move the gradients at and beside In. In our tests it moved some heavy elements' by next to nothing, and Bi's in Bi₂Se₃ by over half."], "caution": "Some of these results are doubtful; see the notes after them.", "structure": {"cell": {"a": 6.575, "c": 16.416}, "sites": [["Ca", "3a", 0, 0, 0], ["Y", "3a", 0, 0, 0.3739], ["In", "3a", 0, 0, 0.7499], ["In", "9b", 0.1653, 0.8347, 0.209], ["O", "3a", 0, 0, 0.1401], ["O", "3a", 0, 0, 0.6121], ["O", "9b", 0.1551, 0.8449, 0.4649], ["O", "9b", 0.1835, 0.8165, 0.9519]], "relaxed_in": "r²SCAN", "starting_structure": "a calculated one from the Alexandria database"}, "values": {"sites": {"Ca": {"Vzz_1e21_V_per_m2": -0.09, "asymmetry": 0.0, "isotope": "43Ca", "quadrupole_coupling_size_MHz": 0.087, "highest_NQR_line_MHz": 0.019}, "Y": {"Vzz_1e21_V_per_m2": -7.55, "asymmetry": 0.0}, "In1": {"Vzz_1e21_V_per_m2": 0.73, "asymmetry": 0.0, "Vzz_axis": "along c (towards a neighbouring O)", "isotope": "115In", "quadrupole_coupling_size_MHz": 13.6, "highest_NQR_line_MHz": 2.27}, "In2": {"Vzz_1e21_V_per_m2": -4.44, "asymmetry": 0.19, "Vzz_axis": "at 45° to its shortest bond (to O)", "isotope": "115In", "quadrupole_coupling_size_MHz": 82.8, "highest_NQR_line_MHz": 13.8}, "O1": {"Vzz_1e21_V_per_m2": -3.21, "asymmetry": 0.0, "isotope": "17O", "quadrupole_coupling_size_MHz": 1.99, "highest_NQR_line_MHz": 0.596}, "O2": {"Vzz_1e21_V_per_m2": 3.57, "asymmetry": 0.0, "isotope": "17O", "quadrupole_coupling_size_MHz": 2.21, "highest_NQR_line_MHz": 0.663}, "O3": {"Vzz_1e21_V_per_m2": -5.79, "asymmetry": 0.83, "isotope": "17O", "quadrupole_coupling_size_MHz": 3.59, "highest_NQR_line_MHz": 0.975}, "O4": {"Vzz_1e21_V_per_m2": -4.76, "asymmetry": 0.66, "isotope": "17O", "quadrupole_coupling_size_MHz": 2.94, "highest_NQR_line_MHz": 0.823}}}, "ground_state": {"method": "r²SCAN", "program": "dft", "energy_above_hull_meV_per_atom": 99, "magnetic_order": "none"}, "notes_on_the_results": {"notes": ["By Löwdin's projections, In1's p orbital along the axis of Vzz holds 0.37 electrons, and the two across it 0.35 each on average; In2's p orbital along the axis of Vzz holds 0.41 electrons, and the two across it 0.40 each on average. These counts move charge from anions to cations, so they compare only between sites with like neighbours, and to about 0.03 electron. In our tests an imbalance of under 0.2 electron followed the gradient poorly.", "At Ca, Y, O1, O2, O3 and O4, a coarser mesh of k-points may change the gradient by up to a quarter, or by 0.04 × 10²¹ V/m² where it is small.", "Where the asymmetry is near 1, Vzz's sign and axis say little.", "The remaining notes are on the crystal's structure and ground state.", "The ground state's Fermi level lies about 2.1 eV above a gap of about 1.5 eV, with 1 electron between them for every 14 atoms, and about 0.5 eV below a gap of about 0.5 eV, with 1 hole between them for every 14 atoms."]}, "run_times": {"this_property": ["r²SCAN single point with electric field gradients (14 atoms, 1,024 k-points): 16 s on 16 vCPUs (AMD EPYC).", "r²SCAN single point with electric field gradients (14 atoms, 432 k-points): 31 s on 4 vCPUs (Intel Xeon).", "r²SCAN single point (14 atoms, 432 k-points): 38 s on 4 vCPUs (Intel Xeon).", "Together these used 8.9 vCPU-minutes."]}}